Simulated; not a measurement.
{"formula": "Ni2SiO4", "space_group": "Pnma", "property": "altermagnetism and spin splitting", "method": {"name": "r²SCAN+U (U = 2.4 eV on Ni)", "program": "dft", "known_error": "Its classing of a given order agreed with a second analysis for all 137 antiferromagnets in our tests, so it is as sure as the calculated order and structure."}, "notes": ["The remaining notes are on the crystal's structure and ground state.", "In our tests on oxides of divalent Mn or Ni, the gap in r²SCAN with a U was mostly too narrow, by up to 1.8 eV.", "r²SCAN+U can choose the wrong magnetic order, or give one to a crystal that really has none."], "values": {"is_altermagnet": false, "largest_spin_moment_within_a_sphere_μB": 1.72, "best_other_order_less_best_altermagnet_meV_per_magnetic_atom": -0.9}, "measured": ["Measured: ordered moment 2.03 μB (for Ni, 2 K, neutron powder diffraction).", "Measured: ordered moment 2.08 μB (for Ni, the larger of two sites' moments, at 2 K, by neutron diffraction, on a powder)."], "structure": {"cell": {"a": 10.139, "b": 5.92, "c": 4.735}, "sites": [["Ni", "4a", 0, 0, 0], ["Ni", "4c", 0.2268, 0.25, 0.4928], ["Si", "4c", 0.4058, 0.25, 0.9267], ["O", "4c", 0.055, 0.25, 0.7171], ["O", "4c", 0.4065, 0.25, 0.2683], ["O", "8d", 0.163, 0.5301, 0.2744]], "relaxed_in": "r²SCAN+U (U = 2.4 eV on Ni)", "starting_structure": "a measured one from the Crystallography Open Database"}, "ground_state": {"method": "r²SCAN+U", "program": "dft", "energy_above_hull_meV_per_atom": 0, "magnetic_order": "antiferromagnetic"}, "notes_on_the_results": {"notes": ["In the calculated order, spins are parallel out to 2.96 Å, and opposed in half of the Ni1–Ni2 pairs at 3.14 Å and in none at 3.59 Å. An element's sites are numbered as they come in the structure. The real crystal's pattern can be another.", "It isn't an altermagnet, since a translation takes one spin's atoms to the other's, which makes the two spins' bands the same at every k-point. Of the orders that were searched, the best altermagnet lies 0.9 meV per Ni higher. That compares the best order of each sort on the structure and k-points of the search's rougher runs, and so leaves out what each gains by relaxing."]}}